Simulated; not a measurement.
{"formula": "V9O21(PO4)", "space_group": "I-4", "property": "effective masses", "method": {"name": "r²SCAN without spin–orbit coupling or phonons, as the bare bands' conductivity masses, averaged over each edge's carriers at 300 K", "program": "The DFT code and BoltzTraP2 26.3.1"}, "notes": ["A carrier's mass is the harmonic mean over directions.", "The distance to the next band is the least at one k-point, among the states within 0.1 eV of the edge.", "Values are capped at 50 mₑ. A heavier mass is only rough, and the interpolation's noise can make it far too light.", "Coordinates of k are in the reciprocal axes of the conventional cell."], "caution": "Some of these results are doubtful; see the notes after them.", "values": {"electron_mass_mₑ": 1.8, "electron_masses_by_direction_mₑ": {"in the ab plane": "over 50", "along c": 0.59}, "electron_density_of_states_mass_mₑ": 7.0, "effective_density_of_conduction_states_at_300_K_per_cm3": 4.6e+20, "conduction_bottom_at": "zone-boundary point k = (0.5, 0.5, 0)", "distance_to_the_next_conduction_band_eV": 0.0, "hole_mass_mₑ": 4.7, "hole_masses_by_direction_mₑ": {"in the ab plane": 7.4, "along c": 2.7}, "hole_density_of_states_mass_mₑ": 5.5, "effective_density_of_valence_states_at_300_K_per_cm3": 3.3e+20, "valence_top_at": "zone-boundary point k = (0.5, 0.5, 0.5)", "distance_to_the_next_valence_band_eV": 0.0}, "structure": {"cell": {"a": 14.941, "c": 3.56}, "sites": [["V", "2a", 0, 0, 0], ["V", "8g", 0.1138, 0.2119, 0.9853], ["V", "8g", 0.1138, 0.6663, 0.9817], ["P", "2c", 0, 0.5, 0.25], ["O", "2b", 0, 0, 0.5], ["O", "8g", 0.0192, 0.7156, 0.9837], ["O", "8g", 0.0476, 0.427, 0.478], ["O", "8g", 0.0536, 0.1149, 0.993], ["O", "8g", 0.1071, 0.2473, 0.4876], ["O", "8g", 0.1474, 0.6567, 0.5102], ["O", "8g", 0.1766, 0.782, 0.0184]], "relaxed_in": "r²SCAN", "starting_structure": "a calculated one from the Materials Project"}, "ground_state": {"method": "r²SCAN", "program": "dft", "energy_above_hull_meV_per_atom": 57, "magnetic_order": "none"}, "notes_on_the_results": {"notes": ["Electrons, whose edge lies at the zone-boundary point k = (0.5, 0.5, 0): 290 mₑ in the ab plane and 0.59 along c, with a harmonic mean of 1.75. Their density-of-states mass, with all bands and valleys, is 6.99 mₑ. At the edge's own wavevector, the next band lies 0.01 eV higher. Among the states within 0.1 eV of the edge, that vertical distance falls to zero.", "The gap of these bands, 1.05 eV, is well under HSE06's with spin–orbit coupling, 1.86, so their edges may be other states than the real ones, or have other shapes.", "The remaining notes are on the crystal's structure and ground state.", "At its size, the gap in r²SCAN is typically 20 to 40% too narrow, by our tests, and can be under half the real one."], "on_the_method": {"known_error": "We have no test on bands as narrow as its holes', whose masses depend strongly on the functional, and whose real carriers often hop as small polarons."}}, "run_times": {"this_property": ["r²SCAN single point with band energies, 5 runs (35 atoms, 40 k-points): from 17 s (bands at 24 k-points) to 3.8 min (bands at 320 k-points) on 16 vCPUs, summing to 8.3 min.", "BoltzTraP2, band interpolation and Boltzmann transport (35 atoms, 11 bands, 395 irreducible k-points): 4 s on 4 vCPUs (AMD EPYC).", "Together these used 2.2 vCPU-hours."]}}